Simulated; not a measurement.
{"formula": "Mn2AgAu6", "space_group": "C2/m", "property": "magnetic ground state among collinear orders", "method": {"name": "r²SCAN", "program": "dft", "known_error": "On metals of V to Ni other than oxides and halides in our tests, it told rightly whether a magnet has a net moment or is an antiferromagnet in 82 of 96, made strong magnets' net moments 14% too large on average, and gave moments to 13 of 22 that have no magnetic order. Its competing phases and elements may have used any of our builds. Put on one zero, their energies agreed within 0.13 meV per atom in nine of ten, but about one magnetic run in fifty ended in another state."}, "notes": ["The moments are spins alone, and a site's is that within a sphere whose radius is about 0.4 of its atom's shortest bond.", "A label such as Au2 counts that element's sites, in the structure's order.", "The values with spin–orbit coupling rest on a further run, with no atom moved and the spins started along c. All the others leave it out.", "Plain r²SCAN's moments in the antiferromagnetic metals that we tested were about right where the measured ones are large, but 1 to 2 μB too high where those are about 2 μB or less. Plain r²SCAN also gives moments, small or large, to many metals that have no magnetic order."], "caution": "Some of these results are doubtful; see the notes after them.", "values": {"magnetic_order": "antiferromagnetic", "kind_of_order_is_decided_in_this_method": true, "net_moment_μB_per_formula_unit": 0.0, "site_moments_μB": {"Mn": [4.29, -4.29], "Au2": [0.04, -0.04]}, "with_spin_orbit": {"sizes_of_spin_moments_μB": {"Mn": 4.28}}, "without_it_on_the_same_k_points": {"sizes_of_spin_moments_μB": {"Mn": 4.29}}, "list_of_orders": [{"order": "the ground state's order (spins opposed in all of the Mn–Mn pairs at 3.01 Å, none at 3.98 Å, all at 4.16 Å and none at 4.91 Å)", "energy_meV_per_magnetic_atom": -30}, {"order": "spins opposed in none of the Mn–Mn pairs at 3.01 Å, none at 3.98 Å, all at 4.16 Å and all at 4.91 Å", "energy_meV_per_magnetic_atom": -25}, {"order": "spins opposed in all of the Mn–Mn pairs at 3.01 Å, none at 3.98 Å, none at 4.16 Å and none at 4.91 Å", "energy_meV_per_magnetic_atom": -13.0}, {"order": "spins opposed in all of the Mn–Mn pairs at 3.01 Å, all at 3.98 Å, none at 4.16 Å and half at 4.91 Å", "energy_meV_per_magnetic_atom": -5.7}, {"order": "parallel spins", "energy_meV_per_magnetic_atom": 0}]}, "structure": {"cell": {"a": 12.405, "b": 3.995, "c": 6.523, "beta": 108.56}, "sites": [["Mn", "4i", 0.4407, 0, 0.6621], ["Ag", "2a", 0, 0, 0], ["Au", "4i", 0.1045, 0, 0.6638], ["Au", "4i", 0.2185, 0, 0.3354], ["Au", "4i", 0.3377, 0, -0.0005]], "relaxed_in": "r²SCAN", "starting_structure": "a calculated one from the Alexandria database"}, "ground_state": {"method": "r²SCAN", "program": "dft", "energy_above_hull_meV_per_atom": 41}, "notes_on_the_results": {"notes": ["By their coarse meshes of k-points, the list's energies can be several meV off.", "Spins are opposed in all of the Mn–Mn pairs at 2.93 Å and in none at 3.99 Å. The spins form alternating (1 0 −1) layers, 3.2 Å apart.", "This is the lowest state found from 12 collinear starts. The list's distances and energies, per Mn, are from rougher runs with fewer k-points, on the structure relaxed from parallel spins. With the two compared states relaxed and with the full k-points, this state lies 34 meV per Mn below parallel spins. The list leaves out further states, from +7.1 up."]}}